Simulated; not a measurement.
{"formula": "C2H6TeSBr4", "space_group": "P-1", "property": "Bader charges", "method": {"name": "r²SCAN+rVV10, with Bader's analysis of the density", "program": "our DFT code", "known_error": "In our tests on over 100 crystals, our DFT code's and VASP's mean charges of an element differed by 0.01 e in the median, and by about 0.3 e at most, in perchlorates, where our DFT code's match a calculation with all the electrons."}, "notes": ["Sites are numbered by element in the order of the structure's list, and are given only where an element's atoms differ by 0.05 e or more.", "A Bader charge is not an oxidation state: in a salt it's usually smaller, and in an alloy it also counts how the atoms share the space.", "Our own script averages the atoms' charges, and gives any maximum of the density on a bond between two like atoms of a non-metal or metalloid to those atoms.", "The values leave out spin–orbit coupling.", "The remaining notes are on the crystal's structure and ground state.", "In a crystal of molecules, the gap in r²SCAN+rVV10 was typically 35 to 45% narrower than by G₀W₀ in our tests.", "With spin–orbit coupling a gap in r²SCAN+rVV10 is usually too narrow, so it needn't be nearer the real one than the gap without."], "values": {"mean_charges_e": {"C": -0.16, "H": 0.08, "Te": 1.39, "S": 0.06, "Br": -0.41}, "charges_of_unlike_sites_e": {"Br1": -0.36, "Br2": -0.48, "Br3": -0.38, "Br4": -0.41}, "mean_basin_volumes_Å3": {"C": 10.9, "H": 6.4, "Te": 20.6, "S": 22.2, "Br": 37.8}}, "structure": {"cell": {"a": 7.488, "b": 8.598, "c": 8.973, "alpha": 74.31, "beta": 85.74, "gamma": 67.28}, "sites": [["C", "2i", 0.0495, 0.3213, 0.3943], ["C", "2i", 0.2023, 0.3601, 0.7778], ["H", "2i", 0.0598, 0.6512, 0.5189], ["H", "2i", 0.118, 0.1811, 0.407], ["H", "2i", 0.1031, 0.3023, 0.7569], ["H", "2i", 0.1601, 0.3722, 0.403], ["H", "2i", 0.2828, 0.2836, 0.8867], ["H", "2i", 0.3018, 0.3652, 0.6832], ["Te", "2i", 0.3391, 0.7208, 0.8093], ["S", "2i", 0.0608, 0.5762, 0.7971], ["Br", "2i", 0.0247, 0.9899, 0.7883], ["Br", "2i", 0.3236, 0.6169, 0.1502], ["Br", "2i", 0.3787, 0.7608, 0.5162], ["Br", "2i", 0.4522, 0.0982, 0.1779]], "relaxed_in": "r²SCAN+rVV10", "starting_structure": "a measured one from the Crystallography Open Database"}, "ground_state": {"method": "r²SCAN+rVV10", "program": "our DFT code", "energy_above_hull_meV_per_atom": 2, "magnetic_order": "none"}, "run_times": {"this_property": ["Our DFT code, r²SCAN+rVV10 single point with Bader charges (28 atoms, 90 k-points): 20 s on 16 vCPUs (AMD EPYC)."]}}